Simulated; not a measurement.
{"formula": "CsBiHgTe3", "space_group": "Cmcm", "property": "effective masses", "method": {"name": "r²SCAN+rVV10 without spin–orbit coupling or phonons, as the bare bands' conductivity masses, averaged over each edge's carriers at 300 K", "program": "The DFT code and BoltzTraP2 26.3.1", "known_error": "In our tests on two lead chalcogenides, of whose gaps spin–orbit coupling takes much, masses without it were about four times the measured ones or more."}, "notes": ["A carrier's mass is the harmonic mean over directions.", "The distance to the next band is the least at one k-point, among the states within 0.1 eV of the edge.", "Values are capped at 50 mₑ. A heavier mass is only rough, and the interpolation's noise can make it far too light.", "Coordinates of k are in the reciprocal axes of the conventional cell.", "The remaining notes are on the crystal's structure and ground state.", "The ground state's two gaps alone don't show whether spin–orbit coupling has inverted the bands.", "Without spin–orbit coupling, the gap in r²SCAN+rVV10 of a compound of Pb, Bi or Po can be far wider than the real one, as it is in PbTe and Bi₂Te₃.", "With spin–orbit coupling a gap in r²SCAN+rVV10 is usually too narrow, unless the bands are inverted, so it needn't be nearer the real one than the gap without."], "caution": "Some of these results are doubtful; see the notes after them.", "values": {"electron_mass_mₑ": 0.13, "electron_masses_by_direction_mₑ": {"along c": 0.047, "along a": 0.54, "along b": "over 50"}, "electron_density_of_states_mass_mₑ": 0.81, "effective_density_of_conduction_states_at_300_K_per_cm3": 1.8e+19, "conduction_bottom_at": "zone-boundary point k = (0, 1, 0)", "distance_to_the_next_conduction_band_eV": 0.79, "hole_mass_mₑ": 0.61, "hole_masses_by_direction_mₑ": {"along a": 0.34, "along b": 0.91, "along c": 1.2}, "hole_density_of_states_mass_mₑ": 1.1, "effective_density_of_valence_states_at_300_K_per_cm3": 3e+19, "valence_top_at": "near k = (0.24, 0, 0.04)", "distance_to_the_next_valence_band_eV": 0.01}, "structure": {"cell": {"a": 4.577, "b": 16.435, "c": 11.883}, "sites": [["Cs", "4c", 0, 0.2509, 0.25], ["Bi", "4a", 0, 0, 0], ["Hg", "4c", 0, 0.5495, 0.25], ["Te", "4c", 0, 0.9383, 0.25], ["Te", "8f", 0, 0.3705, 0.5408]], "relaxed_in": "r²SCAN+rVV10", "starting_structure": "a calculated one, made by putting other elements into a structure from the Materials Project or the Crystallography Open Database and relaxing it with the learned potential PET-OMat"}, "ground_state": {"method": "r²SCAN+rVV10", "program": "dft", "energy_above_hull_meV_per_atom": 0, "magnetic_order": "none"}, "notes_on_the_results": {"notes": ["Spin–orbit coupling, which is left out, takes much of HSE06's gap, so the real masses may be far from these, and even several times lighter.", "Electrons, whose edge lies at the zone-boundary point k = (0, 1, 0): 0.047 mₑ along c, 0.54 along a and 300 along b, with a harmonic mean of 0.13. Their density-of-states mass, with all bands and valleys, is 0.81 mₑ. At the edge's own wavevector, the next band lies 0.96 eV higher. Among the states within 0.1 eV of the edge, that vertical distance falls to about 0.79 eV.", "Spin–orbit coupling may invert these bands, which would make these masses false.", "With spin–orbit coupling the valence top is at Γ, so the holes' masses may differ from these."]}, "run_times": {"this_property": ["r²SCAN+rVV10 single point with band energies, 6 runs (12 atoms, 81 k-points): from 17 s (bands at 28 k-points) to 58 s (bands at 320 k-points) on 16 vCPUs (Intel Xeon), summing to 3.1 min.", "r²SCAN+rVV10 single point with band energies (12 atoms, 81 k-points, bands at 1 k-point): 24 s on 4 vCPUs (Intel Xeon).", "BoltzTraP2, band interpolation and Boltzmann transport (12 atoms, 7 bands, 654 irreducible k-points): 19 s on 4 vCPUs (Intel Xeon).", "Together these used 53 vCPU-minutes."]}}